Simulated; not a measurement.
{"formula": "Cr(NH3)2HP2O7·3H2O", "space_group": "P-1", "property": "magnetic ground state among collinear orders", "method": {"name": "r²SCAN+U+rVV10 (U = 1 eV on Cr)", "program": "dft", "known_error": "On oxides and halides with a U in our tests, it told rightly whether a magnet has a net moment or is an antiferromagnet in 158 of 184, missed measured ordered moments by 0.3 μB on average, and gave an order to 10 of 11 that really have none. Its competing phases and elements may have used any of our builds. Put on one zero, their energies agreed within 0.13 meV per atom in nine of ten, but about one magnetic run in fifty ended in another state."}, "notes": ["The moments are spins alone, and a site's is that within a sphere whose radius is about 0.4 of its atom's shortest bond.", "In our tests on oxides, the gap in r²SCAN with a U missed measured ones by 0.5 eV on average, and was about as often too wide as too narrow."], "caution": "Some of these results are doubtful; see the notes after them.", "values": {"magnetic_order": "antiferromagnetic", "kind_of_order_is_decided_in_this_method": false, "net_moment_μB_per_formula_unit": 0.0, "site_moments_μB": {"Cr": [2.44, -2.44]}, "list_of_orders": [{"order": "the ground state's order (spins opposed in all of the Cr–Cr pairs at 5.55 Å, all at 5.85 Å, all at 6.24 Å and all at 6.37 Å)", "energy_meV_per_magnetic_atom": -0.1}, {"order": "spins opposed in none of the Cr–Cr pairs at 5.55 Å, all at 5.85 Å, none at 6.24 Å and all at 6.37 Å", "energy_meV_per_magnetic_atom": -0.1}, {"order": "spins opposed in all of the Cr–Cr pairs at 5.55 Å, all at 5.85 Å, none at 6.24 Å and all at 6.37 Å", "energy_meV_per_magnetic_atom": -0.1}, {"order": "spins opposed in all of the Cr–Cr pairs at 5.55 Å, all at 5.85 Å, all at 6.24 Å and none at 6.37 Å", "energy_meV_per_magnetic_atom": -0.1}, {"order": "parallel spins", "energy_meV_per_magnetic_atom": 0}]}, "structure": {"cell": {"a": 6.865, "b": 8.098, "c": 9.52, "alpha": 104.48, "beta": 100.36, "gamma": 101.82}, "sites": [["N", "2i", 0.1626, 0.4292, 0.3898], ["N", "2i", 0.3126, 0.2124, -0.0054], ["H", "2i", 0.0437, 0.3414, 0.4051], ["H", "2i", 0.0456, 0.6918, 0.0237], ["H", "2i", 0.1079, 0.2937, 0.7192], ["H", "2i", 0.1381, 0.729, 0.888], ["H", "2i", 0.1178, 0.5415, 0.3893], ["H", "2i", 0.2079, 0.0964, 0.9324], ["H", "2i", 0.2078, 0.211, 0.5931], ["H", "2i", 0.2217, 0.9286, 0.5041], ["H", "2i", 0.2795, 0.4648, 0.4833], ["H", "2i", 0.297, 0.646, 0.2021], ["H", "2i", 0.3204, 0.2959, 0.9308], ["H", "2i", 0.4513, 0.1826, 0.0134], ["H", "2i", 0.4749, 0.3878, 0.7597], ["Cr", "2i", 0.2462, 0.3197, 0.1964], ["P", "2i", 0.2189, 0.9646, 0.278], ["P", "2i", 0.3805, 0.8257, 0.7109], ["O", "2i", 0.0172, 0.6564, 0.9133], ["O", "2i", 0.1219, 0.0769, 0.1961], ["O", "2i", 0.1193, 0.7683, 0.2133], ["O", "2i", 0.2223, 0.0285, 0.4464], ["O", "2i", 0.212, 0.8048, 0.5757], ["O", "2i", 0.2289, 0.3142, 0.6787], ["O", "2i", 0.3148, 0.845, 0.8549], ["O", "2i", 0.3786, 0.5589, 0.1846], ["O", "2i", 0.4517, 0.9874, 0.2652], ["O", "2i", 0.5033, 0.3168, 0.3221]], "relaxed_in": "r²SCAN+U+rVV10 (U = 1 eV on Cr)", "starting_structure": "a calculated one from the Materials Project"}, "ground_state": {"method": "r²SCAN+U+rVV10", "program": "dft", "energy_above_hull_meV_per_atom": 25}, "notes_on_the_results": {"notes": ["By their coarse meshes of k-points, the list's energies can be several meV off.", "The lowest orders that were compared lie within 1 meV per magnetic atom of each other, so in this method the crystal would order only below about 10 K, if at all, unless other pairs of spins couple more strongly.", "The magnetic order is undecided, since the lowest states are too close to rank with confidence. One of them has a net moment of 3.0 μB per formula unit, and the values are for another. Spins are opposed in all of the Cr–Cr pairs at 5.55 Å and in all at 5.85 Å. The spins form alternating (001) layers, 3.5 to 5.4 Å apart.", "This is the lowest state found from 17 collinear starts. The list's distances and energies, per Cr, are from rougher runs with fewer k-points, on the structure relaxed from parallel spins. With the full k-points, and relaxed only where that promised a gain, this state lies 0.1 meV per Cr below parallel spins. Relaxing this order promised next to no gain, so its structure is the one to which the parallel start relaxed. The gap depends on the order: in r²SCAN+U+rVV10 and on the same k-points, another state, with a net moment of 3.0 μB per formula unit, has a gap that is 0.07 eV narrower. The list leaves out further states, from −0.1 up."]}}